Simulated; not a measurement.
{"formula": "AgAuTeSe3", "space_group": "P2_1/m", "property": "doping limits", "method": {"name": "r²SCAN+rVV10 supercells of the charged native defects, at one k-point, corrected for their size, and set against HSE06's band edges", "program": "VASP 6.6.1, with our DFT code for the band edges and the permittivity, and pydefect 0.10.1 for the correction", "known_error": "Where two crystals' limits differed by 0.75 eV or more, the one with the lower value had reached the higher measured carrier density in 26 of 26 p-type pairs, mostly against three oxides, and 36 of 47 n-type ones, and in wide gaps the limits can be too hopeful by 0.7 eV or more."}, "notes": ["A limit is the Fermi level at which the first of these native defects costs nothing, and says nothing of whether a dopant dissolves or is shallow.", "The remaining notes are on the crystal's structure and ground state.", "r²SCAN+rVV10 puts Cu's and Ag's filled d levels too high, so such a compound's gap is typically 0.6 to 1.1 eV too narrow, and can close."], "values": {"host_band_gap_eV": 0.22, "p_type_limit_above_valence_band_eV": null, "n_type_limit_below_conduction_band_eV": -0.46, "growth_for_these_limits": "the only one that competing phases leave"}, "structure": {"cell": {"a": 4.437, "b": 7.856, "c": 8.646, "beta": 96.69}, "sites": [["Ag", "2e", 0.4893, 0.25, 0.6482], ["Au", "2a", 0, 0, 0], ["Te", "2e", 0.3828, 0.25, 0.9502], ["Se", "2e", 0.3977, 0.25, 0.35], ["Se", "4f", 0.0628, 0.0102, 0.2923]], "relaxed_in": "r²SCAN+rVV10", "starting_structure": "a calculated one, made by putting other elements into a structure from the Materials Project or the Crystallography Open Database and relaxing it with the learned potential PET-OMat"}, "ground_state": {"method": "r²SCAN+rVV10", "program": "our DFT code", "energy_above_hull_meV_per_atom": 36, "magnetic_order": "none"}, "notes_on_the_results": {"notes": ["The limits are from vacancies of Ag, Au, Te and Se; the vacancy of a whole Se₃ group; interstitial Ag, Au, Te and Se; the antisites Ag on Au, Ag on Te, Ag on Se, Au on Ag, Au on Te, Au on Se, Te on Ag, Te on Au, Te on Se, Se on Ag, Se on Au and Se on Te. Net charges are in brackets, with any spin. The elements' usual charges are no guide here, so each is taken with its electrons paired at growing charges of both signs, up to one that is too great for it, and beyond 4 only as far as its ions' full charges lead. Unpaired electrons are tried where one of those states has a level for them. A listed state needn't be the defect's stable one anywhere in the gap, and at a high charge may include carriers that the host traps beside it. A defect that rebuilds its bonds in a way that wasn't calculated may cost less, which would make a limit too hopeful. No group was calculated as an interstitial. The supercell has 48 atoms, and its images lie 11.6 Å apart. There, at one mean-value k-point, away from Γ, VASP relaxed 243 defect structures with PBEsol, and then, with r²SCAN+rVV10, each defect's best at each charge that it held. A relaxation stops, often at its first step in the second functional, once it is predicted to gain under 4 meV more in the first or 8 meV in the second, and that gain is counted. One that runs out of steps may have up to 50 meV left. The size correction (after Kumagai and Oba) uses a static permittivity of 11 to 28 by axis, from our DFT code's perturbation theory with r²SCAN. That functional gives this crystal next to no gap, so the permittivity is a rough one, from a coarse k-mesh that avoids the points of high symmetry, and with the response to a field in HSE06.", "Aligned by the mean electrostatic potential, HSE06's valence-band top lies 0.25 eV below r²SCAN+rVV10's, and its conduction-band bottom 0.07 eV above r²SCAN+rVV10's, whose bands overlap by 0.10 eV with the supercell's settings. Since its bands meet or nearly do, r²SCAN+rVV10's edges needn't be the same states as HSE06's, so whatever rests on them is rough. Spin–orbit coupling is left out, and may narrow that gap by up to a few tenths of an eV. The chemical potentials are bounded by the crystal's competing phases, calculated in our DFT code with r²SCAN+rVV10 at 0 K. Any lower form of its own formula is ignored. These energies put the crystal 36 meV per atom above its competing phases of other formulas, so it is taken as level with them, which narrows the chemical potentials' range or fixes them.", "p-type limit: not settled, since the atoms didn't settle around one form of interstitial Te (4+), which might pin first. The structures that did settle put it at −0.48 eV or more, counted from the valence-band top into the gap. Only with the Fermi level at that value would interstitial Ag (+) cost nothing. This is with chemical potentials, counted from the elements at 0 K, of −0.16 eV for Ag, −0.20 eV for Au, −0.10 eV for Te and −0.05 eV for Se, in equilibrium with solid AgSe₂ (structure by analogy), solid Ag₂Se from the Materials Project, solid AgAuSe₄ (structure by analogy) and solid Au₃Te₆Se₄ from OQMD. The limit depends on how stable solid AgSe₂ really is, for which only a predicted structure was used.", "In that growth, with the Fermi level at the valence-band top, the formation energies, in the order in which the donors would pin it, are 0.48 eV for interstitial Ag (+), 2.45 eV for Te on Ag (3+), 2.50 eV for interstitial Au (3+), 2.69 eV for Se on Ag (3+), 1.80 eV for interstitial Au (2+, spin 1/2), 2.72 eV for interstitial Se (3+, spin 1/2), 0.95 eV for the Au vacancy (+), 3.84 eV for interstitial Se (4+), 2.96 eV for interstitial Te (3+, spin 1/2), 2.03 eV for the Se vacancy (2+), 4.07 eV for interstitial Te (4+), 2.11 eV for interstitial Se (2+), 2.15 eV for interstitial Te (2+, spin 1), 1.11 eV for interstitial Au (+), 1.19 eV for Te on Au (+), 1.25 eV for Au on Se (+), 1.33 eV for Se on Au (+), 1.40 eV for Te on Ag (+), 1.40 eV for Se on Ag (+), 2.90 eV for the Te vacancy (2+), 1.63 eV for interstitial Se (+, spin 1/2), 1.64 eV for interstitial Te (+, spin 1/2), 1.76 eV for Ag on Se (+), 1.89 eV for Ag on Te (+), 1.90 eV for Au on Te (+) and 2.18 eV for the Te vacancy (+, spin 1/2). Where a defect costs more at a greater charge, by these energies it never takes that charge with the Fermi level in the gap. Interstitial Ag (+) has 6 Se at 2.72 to 2.99 Å and 2 Ag at 2.78 to 2.90 Å.", "n-type limit: −0.46 eV, counted from the conduction-band bottom into the gap, and so inside the band. Only with the Fermi level there would the Ag vacancy (−) cost nothing. This is in the same growth. The limit depends on how stable solid AgSe₂ really is, for which only a predicted structure was used.", "In that growth, with the Fermi level at the conduction-band bottom, the formation energies, in the order in which the acceptors would pin it, are 0.46 eV for the Ag vacancy (−), 0.46 eV for Se on Au (−), 0.47 eV for Te on Au (−), 1.32 eV for Ag on Au (2−), 2.00 eV for Ag on Te (3−), 0.69 eV for Ag on Au (−, spin 1/2), 2.16 eV for Ag on Au (3−, spin 1/2), 2.99 eV for the Te vacancy (4−), 3.13 eV for Ag on Au (4−), 2.39 eV for Ag on Se (3−), 1.60 eV for Ag on Se (2−, spin 1/2), 2.42 eV for the Au vacancy (3−), 2.44 eV for Au on Se (3−), 2.48 eV for the Te vacancy (3−, spin 1/2), 1.67 eV for Au on Se (2−, spin 1/2), 1.69 eV for the Se vacancy (2−), 1.70 eV for the Au vacancy (2−, spin 1/2), 0.96 eV for Ag on Se (−), 1.99 eV for the Te vacancy (2−), 1.03 eV for the Au vacancy (−), 1.05 eV for Au on Se (−), 1.09 eV for Se on Ag (−), 1.36 eV for Ag on Te (−), 2.84 eV for interstitial Se (2−), 1.49 eV for Te on Ag (−), 1.52 eV for the Se vacancy (−, spin 1/2), 1.53 eV for Au on Te (−), 3.09 eV for the Se₃ vacancy (2−), 3.44 eV for interstitial Te (2−), 1.72 eV for the Te vacancy (−, spin 1/2), 2.16 eV for interstitial Ag (−), 2.57 eV for interstitial Au (−) and 3.04 eV for interstitial Te (−, spin 1/2). Where a defect costs more at a greater charge, by these energies it never takes that charge with the Fermi level in the gap. Around the Ag vacancy (−), its 3 nearest Se (at first 2.56 to 2.86 Å away) move about 0.05 Å inwards, and its nearest Te (at first 2.71 Å away) moves about 0.3 Å inwards.", "The Ag vacancy (+), the Au vacancy (3+), the Au vacancy (2+), the Te vacancy (4+), the Te vacancy (3+), the Se vacancy (4+), the Se vacancy (3+), the Se₃ vacancy (2+), the Se₃ vacancy (+), interstitial Ag (3+), interstitial Ag (2+), Ag on Au (2+), Ag on Au (+), Ag on Te (3+), Ag on Te (2+), Ag on Se (3+), Ag on Se (2+), Au on Ag (2+), Au on Ag (+), Au on Te (3+), Au on Te (2+), Au on Se (3+), Au on Se (2+), Te on Ag (2+), Te on Au (3+), Te on Au (2+), Te on Se (2+), Te on Se (+), Se on Ag (2+), Se on Au (3+), Se on Au (2+), Se on Te (2+) and Se on Te (+) are left out, since each doesn't hold that charge here, and takes electrons from the valence band or from distant atoms. The Ag vacancy (3−), the Ag vacancy (2−), the Se vacancy (4−), the Se vacancy (3−), the Se₃ vacancy (4−), the Se₃ vacancy (3−), interstitial Ag (3−), interstitial Ag (2−), interstitial Au (3−), interstitial Au (2−), interstitial Te (4−), interstitial Te (3−), interstitial Se (4−), interstitial Se (−), interstitial Se (3−), Au on Ag (2−), Au on Ag (−), Au on Te (3−), Au on Te (2−), Te on Ag (3−), Te on Ag (2−), Te on Au (3−), Te on Au (2−), Te on Se (2−), Te on Se (−), Se on Ag (3−), Se on Ag (2−), Se on Au (3−), Se on Au (2−), Se on Te (2−) and Se on Te (−) are left out, since each doesn't hold that charge here, and gives electrons to the conduction band or to distant atoms. Whether a defect holds a charge was tested only in PBEsol or r²SCAN, so a state that is left out might be held with the Fermi level between r²SCAN's band edge and HSE06's. The n-type limit lies beyond r²SCAN's own band edge, so such a state could pin the Fermi level sooner. A hole or an electron in a wide orbital that is made of a band's own states is taken to move with that band's edge from r²SCAN to HSE06. The formation energies above include that change, which is 0.49 eV for the Te vacancy (2+), 0.25 eV for the Te vacancy (+, spin 1/2), 0.49 eV for interstitial Au (3+), 0.25 eV for interstitial Au (2+, spin 1/2), 0.25 eV for interstitial Te (2+, spin 1), 0.98 eV for interstitial Te (4+), 0.49 eV for interstitial Te (3+, spin 1/2), 0.49 eV for interstitial Se (2+), 0.49 eV for interstitial Se (4+), 0.25 eV for interstitial Se (+, spin 1/2), 0.49 eV for Ag on Te (+), 0.49 eV for Ag on Se (+), 0.49 eV for Au on Te (+), 0.49 eV for Te on Ag (3+), 0.49 eV for Te on Au (+), 0.49 eV for Se on Ag (3+), 0.49 eV for Se on Au (+), 0.15 eV for the Au vacancy (3−), 0.07 eV for the Au vacancy (2−, spin 1/2), 0.15 eV for interstitial Ag (−), 0.15 eV for interstitial Au (−), 0.15 eV for interstitial Te (2−), 0.15 eV for interstitial Te (−, spin 1/2), 0.15 eV for interstitial Se (2−), 0.15 eV for Ag on Au (2−), 0.30 eV for Ag on Au (4−), 0.07 eV for Ag on Au (−, spin 1/2), 0.22 eV for Ag on Au (3−, spin 1/2), 0.15 eV for Ag on Se (3−), 0.07 eV for Ag on Se (2−, spin 1/2), 0.15 eV for Au on Se (3−) and 0.07 eV for Au on Se (2−, spin 1/2)."]}, "run_times": {"this_property": ["Our DFT code, r²SCAN single point, 2 runs (12 atoms): 9 s (45 k-points) and 44 s (300 k-points) on 4 vCPUs (Intel Xeon 6975P-C).", "Our DFT code, r²SCAN single point with band energies, 3 runs (12 atoms): from 22 s (160 k-points, bands at 10 k-points) to 40 s (160 k-points, bands at 248 k-points) on 4 vCPUs, summing to 85 s.", "Our DFT code, HSE06 single point with band energies (12 atoms, 54 k-points, bands at 7 k-points): 5.2 min on 16 vCPUs (Intel Xeon Platinum 8488C).", "Our DFT code, HSE06 single point (12 atoms, 54 k-points): 3.8 min on 16 vCPUs (AMD EPYC).", "Our DFT code, r²SCAN DFPT permittivity and Born charges with their ground state, stopped by an error (12 atoms, 45 k-points): 8.2 min on 16 vCPUs (Intel Xeon).", "Our DFT code, HSE06 DFPT permittivity and Born charges with their ground state (12 atoms, 45 k-points): 31 min on 32 vCPUs (AMD EPYC).", "Our DFT code, r²SCAN DFPT Γ-point phonons with their ground state (12 atoms, 45 k-points): 69 min on 4 vCPUs (Intel Xeon 6975P-C).", "pydefect, finite-size charge corrections, 305 runs: 1 to 5 s each on 4 vCPUs, summing to 12 min.", "Its runs, timed or not, include those on the perfect crystal, and any on an element, but not those behind its hull of competing phases."]}}